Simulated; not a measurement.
{"formula": "Cs2Nd2PaS6", "space_group": "C2/m", "property": "effective masses", "method": {"name": "r²SCAN+rVV10 without spin–orbit coupling or phonons, as the bare bands' conductivity masses, averaged over each edge's carriers at 300 K", "program": "Our DFT code and BoltzTraP2 26.3.1", "known_error": "We have no test on magnets or on bands as narrow as its holes', whose masses depend strongly on the functional, and whose real carriers often hop as small polarons."}, "notes": ["A carrier's mass is the harmonic mean over directions.", "The distance to the next band is the least at one k-point, among the states within 0.1 eV of the edge.", "A density-of-states mass is that of one band with both spins which would hold as many carriers.", "Real 4f levels, which are left out, can lie within the gap, and then take the place of a band edge.", "The moments are held in their order, which a real crystal may have lost at 300 K. Another order, even of nearly the same energy, can halve or double a heavy mass.", "Values are capped at 50 mₑ. A heavier mass is only rough, and the interpolation's noise can make it far too light.", "In reality an actinide's 5f bands are much changed by spin–orbit coupling and by correlation, which are left out, so the figures for any edge that is made of them are only a rough guide.", "Coordinates of k are in the reciprocal axes of the conventional cell.", "The remaining notes are on the crystal's structure and ground state.", "Few compounds of Pa have been made, so a missing competing phase is likelier than usual.", "Nd is calculated as trivalent, with its 4f electrons held in the core, so their moment and levels are left out. Its PAW file is pslibrary's, regenerated with an added f projector that was set by agreement with VASP.", "A partly filled 5f shell has several states in r²SCAN, and a calculation can end in one that is up to 0.1 eV per atom above the lowest, with another gap and another ranking of the magnetic orders.", "r²SCAN puts the filled 5f levels of protactinium too high and the empty ones too low, so the real gap may be much wider than r²SCAN's.", "The ground state's values with spin–orbit coupling are our DFT code's without it, plus the changes that VASP finds in r²SCAN, since our DFT code can't add it with our PAW files that hold 4f electrons in the core.", "r²SCAN+rVV10 can choose the wrong magnetic order, or give one to a crystal that really has none."], "caution": "Some of these results are doubtful; see the notes after them.", "values": {"electron_mass_mₑ": 1.1, "electron_masses_by_direction_mₑ": {"at 17° from [101]": 0.89, "along b": 1.1, "at 6° from [10−1]": 1.6}, "electron_density_of_states_mass_mₑ": 0.85, "effective_density_of_conduction_states_at_300_K_per_cm3": 2e+19, "conduction_bottom_at": "zone-boundary point k = (0, 1, 0)", "distance_to_the_next_conduction_band_of_its_spin_eV": 0.1, "distance_to_the_conduction_bottom_of_the_other_spin_eV": 0.08, "hole_mass_mₑ": 30, "hole_masses_by_direction_mₑ": {"along a": 17, "along b": 24, "normal to the ab plane": "over 50"}, "hole_density_of_states_mass_mₑ": 8.6, "effective_density_of_valence_states_at_300_K_per_cm3": 6.3e+20, "valence_top_at": "Γ", "distance_to_the_next_valence_band_of_its_spin_eV": 2.22, "distance_to_the_valence_top_of_the_other_spin_eV": 2.29}, "structure": {"cell": {"a": 7.18, "b": 12.393, "c": 8.524, "beta": 106.64}, "sites": [["Cs", "4g", 0, 0.1697, 0], ["Nd", "4h", 0, 0.3339, 0.5], ["Pa", "2c", 0, 0, 0.5], ["S", "4i", 0.2583, 0, 0.3176], ["S", "8j", 0.2224, 0.1617, 0.6823]], "relaxed_in": "r²SCAN+rVV10", "starting_structure": "a calculated one from the Alexandria database"}, "ground_state": {"method": "r²SCAN+rVV10", "program": "our DFT code", "energy_above_hull_meV_per_atom": 19, "magnetic_order_without_4f_moments": "ferromagnetic", "kind_of_order_is_decided_in_this_method": false}, "notes_on_the_results": {"notes": ["Holes, whose edge lies at Γ: 16.9 mₑ along a, 24.3 along b and 790 normal to the ab plane, with a harmonic mean of 29.6. Their density-of-states mass, that of one band with both spins which would hold as many carriers as all their valleys do, is 8.61 mₑ. At the edge's own wavevector, the next band of its spin lies 2.45 eV lower. Among the states within 0.1 eV of the edge, that vertical distance falls to about 2.22 eV. The other spin's edge lies about 2.29 eV lower.", "HSE06 puts the valence top at zone-boundary point k = (0, 1, 0), so the holes' masses may differ from these.", "The gap of these bands, 0.54 eV, is well under HSE06's, 1.83, so their edges may be other states than the real ones, or have other shapes.", "The remaining notes are on the crystal's structure and ground state.", "The ground state's moments on protactinium are the spins alone, without the orbital moments that spin–orbit coupling brings. The real moments on protactinium, and their order, may be quite different, or they may vanish.", "The magnetic order is undecided, since the lowest states are too close to rank with confidence.", "The ground state's band edges weren't searched for again with spin–orbit coupling, so its gap with that may be too wide."]}, "run_times": {"this_property": ["Our DFT code, r²SCAN+rVV10 single point with band energies, 5 runs (11 atoms, 108 k-points, spin-polarised): from 34 s (bands at 55 k-points) to 57 s (bands at 320 k-points) on 16 vCPUs (Intel Xeon), summing to 3.9 min.", "BoltzTraP2, band interpolation and Boltzmann transport (11 atoms, 8 bands, 448 irreducible k-points): 9 s on 4 vCPUs (AMD EPYC).", "Together these used 63 vCPU-minutes."]}}